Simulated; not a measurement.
{"formula": "CsGdCdSe3", "space_group": "Cmcm", "property": "relaxed structure and ground state", "method": {"name": "rev-vdW-DF2", "program": "VASP 6.6.1", "in_general": "The crystal is relaxed with density functional theory in VASP, a plane-wave PAW code, using rev-vdW-DF2, a nonlocal van der Waals functional, with spin. DFT starts from a learned potential's guess (PET-MAD or PET-OMat) where that lies near the starting structure, and from the starting structure too where the guess goes far. A few collinear magnetic orders are tried wherever a moment survives, and the relaxation keeps the starting symmetry unless such an order lowers it. All this is at 0 K, for perfectly ordered crystals, without zero-point energy, spin–orbit coupling or a Hubbard U. VASP gives the energies, forces and stresses, and our own optimiser moves the atoms and the cell, with the stress corrected for the finite cutoff."}, "structure": {"cell": {"a": 4.291, "b": 15.808, "c": 11.146}, "sites": [["Cs", "4c", 0, 0.2562, 0.25], ["Gd", "4a", 0, 0, 0], ["Cd", "4c", 0, 0.5416, 0.25], ["Se", "4c", 0, 0.9385, 0.25], ["Se", "8f", 0, 0.3777, 0.5454]], "relaxed_in": "rev-vdW-DF2", "starting_structure": "a measured one from the Crystallography Open Database", "before_relaxation": {"space_group": "Cmcm", "cell": {"a": 4.278, "b": 15.832, "c": 11.155}, "sites": [["Cs", "4c", 0, 0.2577, 0.25], ["Gd", "4a", 0, 0, 0], ["Cd", "4c", 0, 0.5417, 0.25], ["Se", "4c", 0, 0.9404, 0.25], ["Se", "8f", 0, 0.3786, 0.5471]]}}, "values": {"volume_Å3_per_atom": 31.51, "density_g_per_cm3": 5.62, "formation_energy_eV_per_atom": -1.403, "band_gap_eV": 1.37, "least_direct_gap_eV": 1.37, "magnetic_order": "antiferromagnetic", "net_spin_moment_μB_per_formula_unit": 0.0, "largest_atomic_spin_moment_μB": 6.88}, "measured": ["Measured at 153 K: a = 4.278 Å, b = 15.832 Å and c = 11.155 Å (Mitchell et al., Inorganic Chemistry, 2003; COD 4313792). The relaxed volume is 0.1% larger. In the measured cell, the relaxed fractional coordinates put every atom within 0.03 Å of its measured place."], "notes_on_the_results": {"notes": ["Relaxed CsGdCdSe₃: space group Cmcm, 12 atoms in the primitive cell, 31.51 Å³ per atom, 5.62 g/cm³", "Neighbours: Cs has 8 Se (2 at 3.59, 4 at 3.78 and 2 at 3.81 Å). Gd has 6 Se (4 at 2.93 and 2 at 2.95 Å) [GdSe₆ octahedron, angles 86 to 94°]. Cd has 4 Se (2 at 2.61 and 2 at 2.69 Å) [CdSe₄ tetrahedron, angles 106 to 122°]. Se1 has 2 Cd at 2.69 Å, 2 Gd at 2.95 Å and 2 Cs at 3.59 Å. Se2 has 1 Cd at 2.61 Å, 2 Gd at 2.93 Å and 3 Cs (2 at 3.78 and 1 at 3.81 Å). The shortest Gd–Cd distance is 3.58 Å.", "Formation energy: −1.403 eV per atom, from bcc Cs (space group Im-3m), hcp Gd (space group P6_3/mmc, antiferromagnetic in rev-vdW-DF2, unlike the real metal), hcp Cd (space group P6_3/mmc) and trigonal Se (space group P3_121).", "Magnetism: antiferromagnetic, with no net moment. Spins are opposed in all of the Gd–Gd pairs at 4.29 Å and in all at 5.57 Å. The spins form alternating (112) layers, 3.3 Å apart. The pairs that Se bridges at over 140° are Gd–Se–Gd at 5.57 Å (142°), all opposed. The moments within atomic spheres, whose radii are about 0.4 of each atom's shortest bond and so grow with it, are Gd ±6.88 μB.", "This is the lowest state found from nine collinear starts. On the structure relaxed from parallel spins, rougher runs with fewer k-points give the states these energies in meV per Gd, by the share of Gd–Gd pairs that are opposed: all at 4.29 Å, half at 5.57 Å and half at 8.19 Å, −5.5; this order (all at 4.29 Å, all at 5.57 Å and half at 8.19 Å), −5.2; all at 4.29 Å, none at 5.57 Å and half at 8.19 Å, −3.8; none at 4.29 Å, all at 5.57 Å and all at 8.19 Å, −1.8; parallel, 0. With the full k-points, and relaxed only where that promised a gain, this state lies 4.6 meV per Gd below parallel spins. This order promised next to none, so its structure is the one to which the parallel start relaxed. The order that is lowest in the list ends 0.6 meV per Gd above this one. The list leaves out further states, from −1.6 up.", "Band gap (rev-vdW-DF2): 1.37 eV, direct. That is in the zone of the magnetic cell, which is twice as large as the crystal's primitive cell and folds its bands."]}, "run_times": {"this_calculation": ["VASP, rev-vdW-DF2 single point, 7 runs (12 atoms, spin-polarised): from 83 s (16 k-points, light settings) to 7.3 min (81 k-points) on 16 vCPUs, summing to 23 min.", "VASP, rev-vdW-DF2 single point, 10 runs (24 atoms, spin-polarised): from 2.4 min (8 k-points, light settings) to 15 min (32 k-points) on 32 vCPUs, summing to 75 min.", "The learned potential PET-OMat, finite-difference Hessian to precondition DFT's relaxation (12 atoms): 11 s on 4 vCPUs (Intel Xeon).", "VASP, rev-vdW-DF2 relaxation (12 atoms, 20 k-points, spin-polarised, 4 steps): 7.2 min on 16 vCPUs (Intel Xeon).", "VASP, rev-vdW-DF2 single point with band energies (24 atoms, 40 k-points, bands at 80 k-points, spin-polarised): 45 min on 32 vCPUs (Intel Xeon).", "Together these used 72 vCPU-hours."]}}